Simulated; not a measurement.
{"property": "binding energies and charge levels of a defect pair", "host": "4H-SiC", "formula": "SiC", "space_group": "P6_3mc", "defect": "Cl on a site of C next to N on a site of C", "symbol": "Cl_C–N_C", "method": "The defects' values and the gaps are calculated by DFT, and not measured. The main ones are the hybrid HSE06's, with r²SCAN's beside them where those were obtained. The program is the DFT code, a plane-wave PAW code, at 420 eV, with one mean-value k-point in each supercell. In every functional the cell is held at r²SCAN's lattice, and the host's sites and the distances between them are r²SCAN's. At each charge r²SCAN relaxed many starts in the small cell (sites, bonds made or broken, spins and random moves), and the best of those in the main cell. HSE06 then relaxed the best few at the charges that might be stable, with further starts where a carrier might settle on one atom. In the main cell the lowest states' energies add r²SCAN's change from that k-point to a 2×2×2 mesh. Charged cells have Kumagai and Oba's correction (Phys. Rev. B 89, 195205), by our own code, with the static permittivity. Band edges are the perfect crystal's in the same functional, a hybrid's from a coarse mesh plus r²SCAN's change to a fine one, and they aren't shifted to the measured gap. As a check of the size, r²SCAN's lowest structures were relaxed again in the large cell. There is no spin–orbit coupling, dispersion term or vibrational energy. Each run's spin is collinear and fixed. Open shells with no net spin were tried only on dangling bonds in a covalent crystal, or where some moments had turned over by themselves. Holes on separate anions were mostly tried only with parallel spins, so their net spin is undecided.", "known_error": "Against 60 measured levels of pairs, most of them in Si and none a deep one in an oxide, this method's HSE06 missed by 0.09 eV on average and by at most 0.42, so close levels or spins may be in the wrong order, and 14 of the 60 came out metastable or at or beyond a band's edge. Against 18 measured binding energies HSE06 missed by 0.21 eV on average and by at most 0.74, nearly always binding too strongly. Other functionals' values weren't checked against measurements. Levels in wide-gap oxides and nitrides are probably less sure, since they move with the share of exact exchange. The large cell moved about 95% of r²SCAN's levels and bindings by 0.09 eV or less, though it tends to move a layered host's further. Searching 61 defects again, with three times the random moves, found a lower state in HSE06 for 5 of them, by 0.2 to 0.5 eV, and at 7 of 183 stable charges.", "definitions": "The two parts are nearest neighbours of their kinds of site, and an interstitial lies beside its partner or on an atom beside it. A binding energy is the separate parts' energy less the pair's, so it's positive where they attract. At a fixed charge the parts share it in the cheapest way that their counted states allow, which may leave a hole (h⁺) or an electron (e⁻) to the crystal. At a given Fermi level each has its own stable charge, and electrons come and go at that level. A neutral defect is the lowest of its neutral state and its charged ones with their carriers given to the crystal, at the band's edge or self-trapped. Each charge has the lowest sites, shape and spin that were found for it, so a level may join states on unlike sites. Levels are thermodynamic. Stable charges, structures and unlabelled values are HSE06's. A level at or just beyond an edge is of a localised state, and may lie inside the real gap, above all where HSE06's is too narrow. Another functional's values are for the same charges, from its own valence band, and may lie outside its own gap. They're left out where no such state was obtained in it, or its lowest isn't counted. A state isn't counted if a carrier has over 30% of its weight spread on the far half of the atoms, so shallow, hydrogen-like levels are missing, and such a donor or acceptor shows as charged across the gap. Nor is one in which the host breaks down at an extreme charge, by joining its anions with more holes than the parts bring or by further atoms leaving their sites, though most that have a milder charge's shape do count, as do most pairs with v_O at +2. Such states weren't searched in full. A state's energy is its cell's less the perfect cell's, with its electrons exchanged at the valence band's top and no reservoir for its atoms. Its nearest atoms are in Å from its middle. An atom's moment is the spin in its share of the cell, which can be a neighbour's dangling bond's. A small v is a vacancy.", "notes_with_values_in_HSE06_unless_they_name_another_method": ["Some of these results are doubtful; see the notes after them."], "band_gap_eV": {"HSE06": 3.14, "r2SCAN": 2.6}, "binding_energies": {"at_fixed_charge": [{"reaction": "Cl_C(+3) + N_C(+1) → Cl_C–N_C(+4)", "binding_eV": {"HSE06": -1.25, "r2SCAN": -1.23, "r2SCAN_in_the_large_cell": -1.21}}, {"reaction": "Cl_C(+2) + N_C(+1) → Cl_C–N_C(+3)", "binding_eV": {"HSE06": -0.7, "r2SCAN": -0.73, "r2SCAN_in_the_large_cell": -0.73}}, {"reaction": "Cl_C(+1) + N_C(+1) → Cl_C–N_C(+2)", "binding_eV": {"HSE06": 0.11, "r2SCAN": 0.0, "r2SCAN_in_the_large_cell": 0.0}}, {"reaction": "Cl_C(0) + N_C(+1) → Cl_C–N_C(+1)", "binding_eV": {"HSE06": 0.31, "r2SCAN": 0.22, "r2SCAN_in_the_large_cell": 0.18}}, {"reaction": "Cl_C(-1) + N_C(+1) → Cl_C–N_C(0)", "binding_eV": {"HSE06": 0.56, "r2SCAN": 0.51, "r2SCAN_in_the_large_cell": 0.52}}, {"reaction": "Cl_C(-1) + N_C(+1) + e⁻ → Cl_C–N_C(-1)", "binding_eV": {"HSE06": 0.64}}], "by_fermi_level_in_HSE06": [{"fermi_level": "the valence band's top", "reaction": "Cl_C(+3) + N_C(+1) → Cl_C–N_C(+4)", "binding_eV": {"HSE06": -1.25}}, {"fermi_level": "mid-gap", "reaction": "Cl_C(+3) + N_C(+1) + 2 e⁻ → Cl_C–N_C(+2)", "binding_eV": {"HSE06": -0.77}}, {"fermi_level": "the conduction band's bottom", "reaction": "Cl_C(-1) + N_C(+1) + e⁻ → Cl_C–N_C(-1)", "binding_eV": {"HSE06": 0.64}}], "between_neutral_defects_in_HSE06": {"binding_eV": {"HSE06": 0.89}, "with_their_carriers_in_the_crystal": ["N_C(+1)"]}, "further_apart_in_r2SCAN": {"charge": 4, "about": "Some pairings beyond nearest neighbours, on the nearest pair's kinds of site, each relaxed once at its spin, with no search. A negative energy means that it's bound more strongly.", "pairings": [{"sites_apart_Å": 4.35, "energy_above_the_nearest_pair_eV": {"r2SCAN": -0.33}}, {"sites_apart_Å": 4.35, "energy_above_the_nearest_pair_eV": {"r2SCAN": -0.32}}, {"sites_apart_Å": 4.36, "energy_above_the_nearest_pair_eV": {"r2SCAN": -0.36}}, {"sites_apart_Å": 4.36, "energy_above_the_nearest_pair_eV": {"r2SCAN": -0.29}}]}}, "stable_charges_in_HSE06": [4, 3, 2, 1, 0, -1], "charge_transition_levels": [{"transition": "(+4/+3)", "above_valence_band_eV": {"HSE06": 1.28, "r2SCAN": 0.82, "r2SCAN_in_the_large_cell": 0.84}, "below_conduction_band_in_HSE06_eV": 1.86}, {"transition": "(+3/+2)", "above_valence_band_eV": {"HSE06": 1.38, "r2SCAN": 1.04, "r2SCAN_in_the_large_cell": 1.05}, "below_conduction_band_in_HSE06_eV": 1.76}, {"transition": "(+2/+1)", "above_valence_band_eV": {"HSE06": 2.31, "r2SCAN": 1.81, "r2SCAN_in_the_large_cell": 1.83}, "below_conduction_band_in_HSE06_eV": 0.83}, {"transition": "(+1/0)", "above_valence_band_eV": {"HSE06": 2.56, "r2SCAN": 2.11, "r2SCAN_in_the_large_cell": 2.06}, "below_conduction_band_in_HSE06_eV": 0.58}, {"transition": "(0/-1)", "above_valence_band_eV": {"HSE06": 3.06, "r2SCAN": 2.59, "r2SCAN_in_the_large_cell": 2.58}, "below_conduction_band_in_HSE06_eV": 0.08}], "parts_alone": {"Cl_C": {"stable_charges_in_HSE06": [3, 2, 1, 0, -1], "charge_transition_levels": [{"transition": "(+3/+2)", "above_valence_band_eV": {"HSE06": 1.83, "r2SCAN": 1.32, "r2SCAN_in_the_large_cell": 1.33}, "below_conduction_band_in_HSE06_eV": 1.31}, {"transition": "(+2/+1)", "above_valence_band_eV": {"HSE06": 2.19, "r2SCAN": 1.77, "r2SCAN_in_the_large_cell": 1.77}, "below_conduction_band_in_HSE06_eV": 0.95}, {"transition": "(+1/0)", "above_valence_band_eV": {"HSE06": 2.52, "r2SCAN": 2.04, "r2SCAN_in_the_large_cell": 2.02}, "below_conduction_band_in_HSE06_eV": 0.62}, {"transition": "(0/-1)", "above_valence_band_eV": {"HSE06": 2.81, "r2SCAN": 2.4, "r2SCAN_in_the_large_cell": 2.4}, "below_conduction_band_in_HSE06_eV": 0.33}]}, "N_C": {"stable_charges_in_HSE06": [1], "charge_transition_levels": []}}, "states": [{"method": "HSE06, with r²SCAN's change to the finer mesh in its energy", "charge": 4, "stable_for_fermi_levels_eV": [0.0, 1.28], "net_spin_μB": 0, "structure": "One Cl lies on a 4-fold site of C, with 4 Si at 2.27 to 2.49 Å. One N lies on a 4-fold site of C, with 4 Si at 1.81 to 1.93 Å. Those two atoms are 3.06 Å apart.", "energy_eV": {"HSE06": -963.142}, "of_which_Kumagai_Oba_correction_eV": 2.858, "nearest_atoms": ["Cl 0.00 0.90 1.24", "N 0.00 -0.90 -1.24", "Si 0.00 0.91 -1.25", "Si 0.00 -0.95 -3.16", "Si 1.58 -1.78 -0.57", "Si -1.58 -1.78 -0.57", "Si 1.84 -0.14 2.09", "Si -1.84 -0.14 2.08", "Si 0.00 3.03 2.09"], "next_state_found": {"method": "HSE06, with r²SCAN's change to the finer mesh in its energy", "higher_by_eV": {"HSE06": 0.03}, "net_spin_μB": 0, "structure": "One Cl lies on a 4-fold site of C, with 4 Si at 2.25 to 2.44 Å. One N lies on a 4-fold site of C, with 4 Si at 1.81 to 1.94 Å. Those two atoms are 3.12 Å apart."}}, {"method": "HSE06, with r²SCAN's change to the finer mesh in its energy", "charge": 3, "stable_for_fermi_levels_eV": [1.28, 1.38], "net_spin_μB": 1, "structure": "One Cl lies on a 4-fold site of C, with 4 Si at 2.25 to 2.54 Å. One N lies on a 4-fold site of C, with 4 Si at 1.83 to 1.96 Å. Those two atoms are 3.08 Å apart. Of the host's other atoms, these have drawn together: Si–Si from 3.08 to 2.57 Å. Its largest moments, in μB, are 0.38 on Si.", "energy_eV": {"HSE06": -961.86}, "of_which_Kumagai_Oba_correction_eV": 1.665, "nearest_atoms": ["Cl -1.54 -0.03 0.00", "N 1.54 0.03 0.00", "Si 0.53 -1.22 0.88", "Si 1.52 1.78 0.68", "Si 1.52 -0.02 -1.89", "Si 3.08 -0.96 0.70", "Si -1.58 2.08 0.78", "Si -3.40 -1.08 0.78", "Si -1.58 -0.02 -2.31"], "next_state_found": {"method": "HSE06, with r²SCAN's change to the finer mesh in its energy", "higher_by_eV": {"HSE06": 0.04}, "net_spin_μB": 1, "structure": "One Cl lies on a 4-fold site of C, with 4 Si at 2.25 to 2.52 Å. One N lies on a 4-fold site of C, with 4 Si at 1.83 to 1.95 Å. Those two atoms are 3.08 Å apart. Its largest moments, in μB, are 0.36 on Si."}}, {"method": "HSE06, with r²SCAN's change to the finer mesh in its energy", "charge": 2, "stable_for_fermi_levels_eV": [1.38, 2.31], "net_spin_μB": 0, "structure": "One Cl lies on a 4-fold site of C, with 4 Si at 2.21 to 2.67 Å and 1 N at 2.73 Å. One N lies 0.57 Å from a 4-fold site of C, with 3 Si at 1.75 to 1.77 Å. Those two atoms are 2.73 Å apart. Of the host's other atoms, these have drawn together: Si–Si from 3.08 to 2.33 Å.", "energy_eV": {"HSE06": -960.479}, "of_which_Kumagai_Oba_correction_eV": 0.794, "nearest_atoms": ["Cl 1.35 -0.16 0.12", "N -1.35 0.16 -0.12", "Si -1.68 -0.08 -1.82", "Si -1.69 1.69 0.69", "Si -0.97 -1.24 0.89", "Si 3.16 -1.19 0.86", "Si 1.35 1.97 0.86", "Si 1.35 -0.15 -2.13"], "next_state_found": {"method": "HSE06, with r²SCAN's change to the finer mesh in its energy", "higher_by_eV": {"HSE06": 0.09}, "net_spin_μB": 0, "structure": "One Cl lies on a 4-fold site of C, with 4 Si at 2.25 to 2.65 Å and 1 N at 2.87 Å. One N lies 0.38 Å from a 4-fold site of C, with 3 Si at 1.76 to 1.80 Å. Those two atoms are 2.87 Å apart. Of the host's other atoms, these have drawn together: Si–Si from 3.08 to 2.33 Å."}}, {"method": "HSE06, with r²SCAN's change to the finer mesh in its energy", "charge": 1, "stable_for_fermi_levels_eV": [2.31, 2.56], "net_spin_μB": 1, "structure": "One Cl lies on a 4-fold site of C, with 4 Si at 2.21 to 2.68 Å and 1 N at 2.77 Å. One N lies 0.55 Å from a 4-fold site of C, with 3 Si at 1.74 to 1.77 Å. Those two atoms are 2.77 Å apart. Of the host's other atoms, these have drawn together: Si–Si from 3.08 to 2.33 Å. Its largest moments, in μB, are 0.31 on Si.", "energy_eV": {"HSE06": -958.168}, "of_which_Kumagai_Oba_correction_eV": 0.261, "nearest_atoms": ["Cl 1.37 -0.16 0.12", "N -1.37 0.16 -0.12", "Si -1.68 -0.09 -1.82", "Si -1.69 1.68 0.69", "Si -0.96 -1.24 0.89", "Si 1.35 -0.15 -2.08", "Si 1.35 1.93 0.84", "Si 3.35 -1.32 0.95", "Si -3.29 -1.30 0.92"], "next_state_found": {"method": "HSE06, with r²SCAN's change to the finer mesh in its energy", "higher_by_eV": {"HSE06": 0.02}, "net_spin_μB": 1, "structure": "One Cl lies on a 4-fold site of C, with 4 Si at 2.17 to 2.67 Å and 1 N at 2.74 Å. One N lies 0.56 Å from a 4-fold site of C, with 3 Si at 1.74 to 1.77 Å. Those two atoms are 2.74 Å apart. Of the host's other atoms, these have drawn together: Si–Si from 3.08 to 2.33 Å. Its largest moments, in μB, are 0.32 on Si."}}, {"method": "HSE06, with r²SCAN's change to the finer mesh in its energy", "charge": 0, "stable_for_fermi_levels_eV": [2.56, 3.06], "net_spin_μB": 0, "structure": "One Cl lies on a 4-fold site of C, with 4 Si at 2.18 to 2.69 Å and 1 N at 2.79 Å. One N lies 0.54 Å from a 4-fold site of C, with 3 Si at 1.74 to 1.77 Å. Those two atoms are 2.79 Å apart. Of the host's other atoms, these have drawn together: Si–Si from 3.08 to 2.34 Å, Si–Si from 3.08 to 2.48 Å, Si–Si from 3.08 to 2.47 Å and Si–Si from 3.08 to 2.47 Å.", "energy_eV": {"HSE06": -955.606}, "of_which_Kumagai_Oba_correction_eV": 0, "nearest_atoms": ["Cl 1.38 -0.16 0.12", "N -1.38 0.16 -0.12", "Si -1.68 -0.09 -1.82", "Si -1.69 1.68 0.69", "Si -0.96 -1.24 0.88", "Si 1.35 -0.16 -2.06", "Si 1.35 1.92 0.83", "Si 3.47 -1.39 1.00", "Si -3.29 -1.31 0.92"], "next_state_found": {"method": "HSE06, with r²SCAN's change to the finer mesh in its energy", "higher_by_eV": {"HSE06": 0.04}, "net_spin_μB": 0, "structure": "One Cl lies on a 4-fold site of C, with 4 Si at 2.18 to 2.65 Å. One N lies on a 4-fold site of C, with 4 Si at 1.82 to 2.03 Å. Those two atoms are 3.06 Å apart. Of the host's other atoms, these have drawn together: Si–Si from 3.08 to 2.53 Å, Si–Si from 3.08 to 2.48 Å, Si–Si from 3.08 to 2.48 Å, Si–Si from 3.08 to 2.48 Å and Si–Si from 3.08 to 2.35 Å, and 1 more pairs."}}, {"method": "HSE06, with r²SCAN's change to the finer mesh in its energy", "charge": -1, "stable_for_fermi_levels_eV": [3.06, 3.14], "net_spin_μB": 1, "structure": "One Cl lies on a 4-fold site of C, with 4 Si at 2.14 to 2.67 Å. One N lies 0.51 Å from a 4-fold site of C, with 3 Si at 1.74 to 1.78 Å. Those two atoms are 2.81 Å apart. Of the host's other atoms, these have drawn together: Si–Si from 3.08 to 2.34 Å, Si–Si from 3.08 to 2.49 Å, Si–Si from 3.08 to 2.49 Å and Si–Si from 3.08 to 2.48 Å. Its largest moments, in μB, are 0.29 on Si.", "energy_eV": {"HSE06": -952.547}, "of_which_Kumagai_Oba_correction_eV": 0.042, "nearest_atoms": ["Cl 1.39 -0.15 0.12", "N -1.39 0.15 -0.12", "Si -1.66 -0.10 -1.82", "Si -1.67 1.68 0.69", "Si -0.92 -1.25 0.88", "Si 1.37 1.87 0.82", "Si 1.37 -0.16 -2.31", "Si 3.47 -1.38 0.99", "Si -3.26 -1.31 0.91"], "next_state_found": {"method": "HSE06, with r²SCAN's change to the finer mesh in its energy", "higher_by_eV": {"HSE06": 0.04}, "net_spin_μB": 1, "structure": "One Cl lies on a 4-fold site of C, with 4 Si at 2.14 to 2.62 Å. One N lies on a 4-fold site of C, with 4 Si at 1.83 to 2.01 Å. Those two atoms are 3.09 Å apart. Of the host's other atoms, these have drawn together: Si–Si from 3.08 to 2.50 Å, Si–Si from 3.08 to 2.48 Å, Si–Si from 3.08 to 2.49 Å, Si–Si from 3.08 to 2.37 Å and Si–Si from 3.08 to 2.55 Å, and 1 more pairs. Its largest moments, in μB, are 0.30 on Si."}}, {"method": "HSE06, with r²SCAN's change to the finer mesh in its energy", "charge": -2, "stable_for_fermi_levels_eV": null, "net_spin_μB": 0, "structure": "One Cl lies on a 4-fold site of C, with 4 Si at 2.11 to 2.64 Å. One N lies 0.49 Å from a 4-fold site of C, with 3 Si at 1.75 to 1.78 Å. Those two atoms are 2.83 Å apart. Of the host's other atoms, these have drawn together: Si–Si from 3.08 to 2.34 Å, Si–Si from 3.08 to 2.51 Å, Si–Si from 3.08 to 2.50 Å, Si–Si from 3.08 to 2.50 Å and Si–Si from 3.08 to 2.50 Å, and 2 more pairs.", "energy_eV": {"HSE06": -949.371}, "of_which_Kumagai_Oba_correction_eV": 0.323}, {"method": "HSE06, with r²SCAN's change to the finer mesh in its energy", "charge": -3, "stable_for_fermi_levels_eV": null, "net_spin_μB": 1, "structure": "One Cl lies on a 4-fold site of C, with 4 Si at 2.28 to 2.62 Å and 1 N at 2.85 Å. One N lies 0.45 Å from a 4-fold site of C, with 3 Si at 1.75 to 1.79 Å. Those two atoms are 2.85 Å apart. Of the host's other atoms, these have drawn together: Si–Si from 3.08 to 2.35 Å, Si–Si from 3.08 to 2.53 Å, Si–Si from 3.08 to 2.52 Å, Si–Si from 3.08 to 2.52 Å and Si–Si from 3.08 to 2.50 Å, and 2 more pairs. Its largest moments, in μB, are 0.24 on Si.", "energy_eV": {"HSE06": -945.328}, "of_which_Kumagai_Oba_correction_eV": 0.895}], "search": {"charges_tried": [-4, -3, -2, -1, 0, 1, 2, 3, 4, 5, 6], "r2SCAN_relaxations_in_the_small_cell": 564, "r2SCAN_relaxations_in_the_main_cell": 76, "HSE06_relaxations": 40}, "host_crystal": {"lattice": "relaxed in r²SCAN", "primitive_cell_Å": ["3.0775 0.0000 0.0000", "-1.5388 2.6652 0.0000", "0.0000 0.0000 10.0765"], "atoms_Å": ["Si 0.0000 0.0000 10.0762", "Si 0.0000 0.0000 5.0380", "Si 0.0000 1.7768 2.5194", "Si 1.5388 0.8884 7.5577", "C 0.0000 0.0000 1.8885", "C 0.0000 0.0000 6.9268", "C 0.0000 1.7768 4.4143", "C 1.5388 0.8884 9.4526"], "static_permittivity_in_r2SCAN_xx_yy_zz": [9.7, 9.7, 10.4], "supercells": {"small": {"atoms": 96, "nearest_image_Å": 10.7}, "main": {"atoms": 160, "nearest_image_Å": 12.3, "matrix": [[0, 4, 0], [2, -1, -1], [-5, -2, 0]], "k_point": [0.188, 0.145, 0.25]}, "large": {"atoms": 320, "nearest_image_Å": 15.9}}}, "notes_on_the_results": {"notes_with_values_in_HSE06_unless_they_name_another_method": ["Cl_C–N_C(+4) has a charge correction of 2.9 eV, so its energy is less sure.", "Cl_C(+1) has another spin within 0.1 eV, so its spin is undecided."]}, "run_times": ["search of many r²SCAN relaxations, four at a time, in the small cell, 16 runs (96 atoms): 395 to 1,337 s each on 16 vCPUs (AMD EPYC).", "r²SCAN relaxation, in the main cell, 81 runs: 28 to 163 s each on 8 vCPUs (AMD EPYC, Intel Xeon).", "HSE06 band edges, in the primitive cell (8 atoms): 8 s on 32 vCPUs (AMD EPYC).", "r²SCAN band edges, in the primitive cell, 2 runs (8 atoms): 6 to 10 s each on 32 vCPUs (AMD EPYC).", "HSE06 relaxation, in the main cell, 41 runs: 5 to 13 s each on one H100.", "r²SCAN single point, in the main cell on 2×2×2 k-points, 57 runs: 30 to 105 s each on 16 vCPUs (AMD EPYC, Intel Xeon).", "r²SCAN single point, in the main cell, 23 runs: 20 to 53 s each on 8 vCPUs (AMD EPYC).", "r²SCAN relaxation, in the large cell: 31 s on 32 vCPUs (AMD EPYC).", "r²SCAN relaxation, in the large cell, 7 runs: 5 to 7 s each on one H100."]}